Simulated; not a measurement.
{"property": "capture of carriers at a defect's level", "host": "zinc-blende GaAs", "formula": "GaAs", "space_group": "F-43m", "defect": "O on a site of As next to a vacancy of Ga", "symbol": "O_As–v_Ga", "level": "(0/-1)", "series": ["Capture at the levels of O_As–v_Ga in zinc-blende GaAs", "Capture at the (0/-1) level of O_As in zinc-blende GaAs, alone and with a neighbouring defect", "Capture at the (0/-1) level of v_Ga in zinc-blende GaAs, alone and with a neighbouring defect"], "method": "Every value is calculated by DFT, and not measured, in our plane-wave PAW DFT code. Each is under its method's name: the screened hybrid HSE06; DD-r²SCAN, which is r²SCAN with a share of 1/ε∞ = 0.086 of unscreened exact exchange; the middle-range hybrid HISS; or plain r²SCAN, whose gap is too narrow. The cell has 216 sites, on r²SCAN's lattice, with one mean-value k-point and smooth cutoffs centred on 510 eV (HSE06 and HISS) and 540 eV (DD-r²SCAN and r²SCAN). The defect's runs and the band edges take large frozen cores for As. Each charge's start came from a search of many sites, shapes and spins in r²SCAN and HSE06, on an earlier build. HSE06 relaxed those starts. To find two states that a downhill path joins, one charge's structure is then given the other charge and relaxed. Each method relaxed both states at those spins, and followed each along the line through the minima, with closed shells kept unpolarised. Lower electronic states were searched for at both minima's structures, and not at the other points. The points take a looser SCF tolerance than the default, which moved a test's energy by under 0.2 meV. Where the carrier leaves its orbital on the defect, the difference of the two curves is extended as a straight line. Levels have Kumagai and Oba's correction (Phys. Rev. B 89, 195205), and count from that method's own band edges. The ions beyond the cell are added, as a second vibration that a point charge displaces, to the relaxation energies, Huang–Rhys factors, light, barriers and cross-sections. Cross-sections follow Alkauskas, Yan and Van de Walle (Phys. Rev. B 90, 075202), on each method's anharmonic curves. All take HSE06's electron–phonon coupling with the bands within 26 meV of the edge, uncorrected for the cell's charge, and a point charge's Sommerfeld factor at HSE06's harmonic mean mass. That analysis is by our own code. There is no spin–orbit coupling, dispersion term, vibrational entropy or narrowing of the gap by vibrations.", "lab_check": {"result": "This kind missed most of the marks that were set before it was compared with measurements. Only its levels passed. The figures are HSE06's, mostly for Si, Ge and GaN, and no gate oxide or silicon nitride was checked.", "levels": "Passed in HSE06 and DD-r²SCAN, and missed in the other two. 55 of 57 were found, and missed by 0.13 eV on average (10% of the gap), and by up to 0.67. DD-r²SCAN's missed by 0.13, HISS's by 0.18 and r²SCAN's by 0.28. Differences within a host missed by 0.14 eV, which is 90% of their mean size, though those over 0.2 eV had the right sign in 93% of pairs. The only three in oxides (Ga₂O₃ and ZnO) were all about 0.4 eV too shallow (34 to 71% of their depth). HSE06's gaps of GaN and AlN are 8% too narrow, and the other hybrids' 5 to 16% too wide. Oxides' gaps may be further off.", "relaxation_energies": "Missed. 20 were too large by 0.17 eV on average (53% of the measured mean), as an offset and not a factor, and the other hybrids' were larger still. In GaN about 0.07 eV of that comes from how the measured ones are defined. Changes within a host were good to 28%, and those over 0.1 eV had the right sign in 96% of pairs. Ten phonon energies were 37% too low, largely as they leave out the ions beyond the cell.", "light": "Missed. All 16 energies were too low, by 0.45 eV on average (17%; DD-r²SCAN's missed by 12% and HISS's by 11%) and by up to 1.3 in ZnO, though changes over 0.2 eV within a host all had the right sign. Ten widths in GaN were within 11% on average, but their order was unreliable.", "cross_sections": "Missed badly. 30 of 44 got a value. The 16 that release under three times their relaxation energy were off by a median factor of 10, and by up to 10⁵. The other 14 were off by a median factor of about 6,000, and by up to 10¹⁰ or more, nearly all too low, as were all 7 at attractive centres.", "barriers": "Missed. The cross-sections' own had a value for only 11, which missed by 0.02 eV on average, or as much as their size. Of the 16 classical barriers on the curves, 8 were under 0.1 eV, and the rest were 0.12 to 2.3 eV. So a high barrier or a small cross-section here doesn't show that the real capture is slow."}, "known_error": "A random sample, of 69 levels of 25 defects, was repeated in HSE06 in a cell about twice as large, at one k-point. In gaps over 2 eV the levels moved by 0.3% of the gap on average, the relaxation energies by 1.5% of their mean and the barriers by 5% of theirs. In narrower gaps those were 1.3%, 7% and 27%, the last mostly in a few cases. Cross-sections typically moved under twofold, but at worst by over 10⁵ (in Ge). By the later, fuller set of those repeats, about one in nine distances between the minima, and one in seven Huang–Rhys factors, moved by 10% or more. Searching 26 crossings in all coordinates changed their barriers by about 20% of their mean, and lowered 5 by over 0.1 eV. In a small cell, VASP's HSE06 repeated 172 sums of the two relaxation energies to 0.3% of their mean in the wider gaps, and to 0.5% in the narrower. In one more it ended in another electronic state, and was 55% higher. A barrier that rests on an extended curve is rough. Searching 61 defects again, with three times the random moves, found a lower state at 7 of their 183 stable charges (4%).", "definitions": "Q is the mass-weighted distance along the straight line from the higher charge's minimum (x = 0) to the lower's (x = 1). A charge's relaxation energy is its energy at the other's structure above its own minimum. Its phonon energy is from the cell's curvature along Q about that minimum, and its Huang–Rhys factor counts the phonons in its relaxation. A barrier on the curves is the least classical energy at which the two states meet, with the carrier at its band's edge. Tunnelling or a crossing off the line can make a real activation energy far lower, and a repulsive centre's field adds to it. Marcus's is (released − λ)²/4λ, for the mean relaxation energy λ, where the two are within twofold. A capture is inverted if it releases more than the final charge's relaxation energy. Light's energies are vertical ones, between the level and that band's edge. They're given where they lie in the gap and both charges keep the carrier on the defect, and don't show that it glows. A width is at half height, for a Gaussian. It takes one vibration along the line for all those in the cell, and so is narrower than they would give wherever soft and stiff ones both take part. A cross-section is for direct capture by many phonons alone, into one final structure, and is the coefficient over √(3kT/m), with the density-of-states mass. It leaves out capture through excited or hydrogen-like states, other vibrations, Auger capture and light, so a real one can be far larger. The carrier is taken to be in its band, though many oxides trap holes by themselves. A host's atom between the sites, with an empty site beside it, has sometimes just swung aside by about 1 Å, with its bonds whole. A small v is a vacancy.", "notes_with_values_in_HSE06_unless_they_name_another_method": ["Some of these results are doubtful; see the notes after them."], "band_gap_eV": {"HSE06": 1.35, "DD-r²SCAN": 1.35, "HISS": 1.72, "r²SCAN": 0.96}, "level_above_valence_band_eV": {"HSE06": 0.2, "DD-r²SCAN": 0.22, "HISS": 0.37, "r²SCAN": 0.04}, "distance_between_the_minima_u½Å": {"HSE06": 3.55, "DD-r²SCAN": 3.8, "HISS": 4.79, "r²SCAN": 2.18}, "longest_move_of_an_atom_Å": {"HSE06": 0.2, "DD-r²SCAN": 0.25, "HISS": 0.32, "r²SCAN": 0.08}, "part_of_each_relaxation_energy_from_ions_beyond_the_cell_eV": 0.01, "states": [{"charge": 0, "net_spin_μB": 2, "structure_in_HSE06": "One O lies 0.59 Å from a 4-fold site of As, with 3 Ga at 1.99 Å. A 4-fold site of Ga is empty, 3.05 Å from the O.", "relaxation_is_a_rough_one_from_an_extended_curve_in": "HSE06, DD-r²SCAN and r²SCAN", "relaxation_energy_eV": {"HSE06": 0.17, "DD-r²SCAN": 0.15, "HISS": 0.22, "r²SCAN": 0.06}, "phonon_energy_meV": {"HSE06": 10, "DD-r²SCAN": 10, "HISS": 9, "r²SCAN": 9}, "Huang_Rhys_factor": {"HSE06": 15.0, "DD-r²SCAN": 14.0, "HISS": 24.0, "r²SCAN": 4.9}}, {"charge": -1, "net_spin_μB": 1, "structure_in_HSE06": "One O lies 0.59 Å from a 4-fold site of As, with 3 Ga at 1.99 Å. A 4-fold site of Ga is empty, 3.05 Å from the O.", "relaxation_energy_eV": {"HSE06": 0.23, "DD-r²SCAN": 0.25, "HISS": 0.27, "r²SCAN": 0.1}, "phonon_energy_meV": {"HSE06": 12, "DD-r²SCAN": 12, "HISS": 13, "r²SCAN": 13}, "Huang_Rhys_factor": {"HSE06": 18.0, "DD-r²SCAN": 19.0, "HISS": 20.0, "r²SCAN": 7.5}}], "electron_capture": {"reaction": "O_As–v_Ga(0) + e⁻ → O_As–v_Ga(-1)", "centre": "neutral", "energy_released_eV": {"HSE06": 1.15, "DD-r²SCAN": 1.13, "HISS": 1.35, "r²SCAN": 0.92}, "barrier_rests_on_an_extended_curve_in": "HSE06, DD-r²SCAN, HISS and r²SCAN", "barrier_on_the_curves_eV": {"HSE06": 0.91, "DD-r²SCAN": 0.72, "HISS": 0.64, "r²SCAN": 1.44}, "Marcus's_barrier_eV": {"HSE06": 1.13, "DD-r²SCAN": 1.09, "HISS": 1.25, "r²SCAN": 2.2}, "emitted_light_eV": {"HSE06": 0.92, "DD-r²SCAN": 0.88, "HISS": 1.08, "r²SCAN": 0.81}, "its_width_at_0_K_eV": {"HSE06": 0.13, "r²SCAN": 0.11}, "absorbed_light_that_frees_the_carrier_eV": {"HISS": 1.58}, "doubts_on_the_cross_section": "In HSE06 the capture releases over three times its relaxation energy, where one vibration gives far too little, and other routes usually take over.", "direct_multiphonon_cross_section_at_300_K_cm²": {"HSE06": "under 1e-24", "DD-r²SCAN": "under 1e-24", "HISS": "under 1e-24", "r²SCAN": "under 1e-24"}, "in_HSE06": {"coupling_eV_per_u½Å": 0.0017, "coupling_taken_at": "O_As–v_Ga(0)", "Sommerfeld_factor_at_300_K": 1.0}}, "hole_capture": {"reaction": "O_As–v_Ga(-1) + h⁺ → O_As–v_Ga(0)", "centre": "attractive", "energy_released_eV": {"HSE06": 0.2, "DD-r²SCAN": 0.22, "HISS": 0.37, "r²SCAN": 0.04}, "barrier_rests_on_an_extended_curve_in": "HSE06, DD-r²SCAN, HISS and r²SCAN", "barrier_on_the_curves_eV": {"HSE06": 0.0, "DD-r²SCAN": 0.01, "HISS": 0.05, "r²SCAN": 0.0}, "Marcus's_barrier_eV": {"HSE06": 0.0, "DD-r²SCAN": 0.0, "HISS": 0.02, "r²SCAN": 0.01}, "emitted_light_eV": {"HISS": 0.15}, "its_width_at_0_K_eV": {"HISS": 0.1}, "absorbed_light_that_frees_the_carrier_eV": {"HSE06": 0.43, "DD-r²SCAN": 0.47, "HISS": 0.64, "r²SCAN": 0.14}, "doubts_on_the_cross_section": "A value over 7.3e-14 cm² passes what s-wave scattering allows at 300 K, so it only shows that the capture is very fast.", "direct_multiphonon_cross_section_at_300_K_cm²": {"HSE06": 2.9e-13, "DD-r²SCAN": 3.1e-13, "HISS": 1.6e-13, "r²SCAN": 1.3e-13}, "its_range_among_the_hybrids_in_decades": 0.3, "in_HSE06": {"coupling_eV_per_u½Å": 0.018, "coupling_taken_at": "O_As–v_Ga(0)", "Sommerfeld_factor_at_300_K": 4.5, "coefficient_at_300_K_cm³_per_s": 4.5e-06, "cross_section_cm²": {"150 K": 7.2e-13, "450 K": 1.7e-13}, "its_activation_energy_near_300_K_eV": -0.03}}, "agreement_between_methods": {"the_level_lies": {"in the gap's lower half": "HSE06, DD-r²SCAN, HISS and r²SCAN"}, "the_lower_barrier_on_the_curves_is": {"the hole's": "HSE06, DD-r²SCAN, HISS and r²SCAN"}, "the_electron's_capture_is": {"inverted": "HSE06, DD-r²SCAN, HISS and r²SCAN"}, "the_hole's_capture_is": {"inverted": "HSE06, DD-r²SCAN and HISS", "not inverted": "r²SCAN"}, "range_of_λ_among_the_hybrids_as_percent_of_its_mean": 21}, "atoms_in_HSE06": {"orbital_that_takes_the_carrier": "By Löwdin's projections at x = 0.5 and one k-point, which can make like atoms differ, it has 32% on As3 (mostly p) and 17% on As1 (mostly p), and 15% on the half of the atoms that is furthest from the defect.", "bonds_and_near_distances_that_change_most_Å_from_0_to_-1": ["As3–O1 4.459 → 4.283", "As1–As3 3.669 → 3.511", "As1–O1 4.396 → 4.301", "Ga5–As3 2.463 → 2.418", "As1–Ga4 2.458 → 2.419", "As5–Ga5 2.448 → 2.479", "As7–Ga7 2.450 → 2.477", "Ga5–As4 2.464 → 2.491", "Ga6–As6 2.448 → 2.475"], "shortest_distances_between_a_vacancy's_neighbours_Å": ["As–As 3.67 → 3.51 (4.01 in the perfect crystal)", "As–As 3.60 → 3.59 (4.01 in the perfect crystal)", "As–As 3.67 → 3.62 (4.01 in the perfect crystal)", "As–O 4.40 → 4.30 (4.01 in the perfect crystal)", "As–O 4.46 → 4.28 (4.01 in the perfect crystal)", "As–O 4.40 → 4.47 (4.01 in the perfect crystal)"], "columns": "atom | place at x = 0, in Å from the defect's middle | move to x = 1, in Å | moments at x = 0 and 1, in μB | Bader charges likewise", "nearest_atoms": ["O1 | -0.88 -0.88 0.88 | 0.00 0.00 -0.01 | 0.00 0.00 | -1.30 -1.30", "Ga1 | -1.83 -1.84 -0.57 | 0.00 0.01 -0.02 | 0.00 0.00 | 1.08 1.08", "Ga2 | -1.83 0.57 1.84 | -0.01 0.01 -0.03 | 0.00 0.00 | 1.08 1.08", "Ga3 | 0.58 -1.84 1.84 | 0.01 0.00 -0.02 | 0.00 0.00 | 1.09 1.09", "As1 | 2.20 -0.34 -2.21 | -0.02 0.03 0.12 | 0.34 0.10 | -0.63 -0.66", "As2 | 2.20 2.21 0.34 | 0.08 0.05 0.07 | 0.34 0.44 | -0.63 -0.58", "As3 | -0.39 2.25 -2.25 | 0.07 -0.10 0.15 | 0.45 0.03 | -0.60 -0.67", "Ga4 | 3.63 -1.86 -0.91 | 0.02 -0.01 -0.06 | 0.03 0.00 | 0.80 0.78", "As4 | -3.26 2.18 0.53 | 0.00 0.03 -0.03 | 0.00 0.00 | -0.81 -0.82", "Ga5 | -1.88 3.65 -0.88 | 0.01 -0.02 -0.11 | 0.04 0.00 | 0.80 0.77", "Ga6 | -1.88 0.88 -3.65 | 0.04 0.10 0.05 | 0.04 0.01 | 0.80 0.78", "Ga7 | 0.92 3.71 -3.71 | -0.10 -0.07 0.06 | 0.02 0.00 | 0.80 0.79", "As5 | -0.52 5.12 0.53 | -0.03 -0.01 -0.03 | 0.00 0.00 | -0.82 -0.82", "As6 | -0.52 -0.53 -5.12 | 0.00 0.02 0.04 | 0.00 0.01 | -0.82 -0.82", "As7 | 2.32 5.15 -2.31 | -0.03 -0.02 -0.02 | 0.00 0.00 | -0.82 -0.82"]}, "curves_in_HSE06": {"columns": "x | Q in u½Å | the cell's energy in eV above its own minimum, of O_As–v_Ga(0) | of O_As–v_Ga(-1). Brackets mark a point that the curve leaves out, as one charge's electrons are changing their state there or before it, and a dash one that wasn't obtained.", "points": ["-3.60 | -12.81 | 2.597 | –", "-2.71 | -9.62 | 1.413 | –", "-1.84 | -6.54 | 0.623 | –", "-0.93 | -3.30 | 0.150 | (0.479)", "0.00 | 0.00 | 0.000 | 0.219", "0.25 | 0.89 | 0.010 | 0.126", "0.50 | 1.78 | 0.040 | 0.057", "0.75 | 2.67 | 0.086 | 0.014", "1.00 | 3.55 | (0.139) | 0.000", "1.79 | 6.35 | (0.327) | 0.145", "2.59 | 9.21 | – | 0.606", "3.41 | 12.11 | – | 1.403", "4.26 | 15.15 | – | 2.596"]}, "host_crystal": {"primitive_cell_Å": ["2.8340 -2.8341 0.0000", "-2.8340 0.0000 -2.8340", "2.8340 2.8341 0.0000"], "supercell_matrix": [[3, 6, 3], [3, 0, 3], [3, 0, -3]], "nearest_image_Å": 17, "means_over_directions_in_r²SCAN": {"optical_permittivity": 11.67, "static_permittivity": 13.6, "mean_longitudinal_optical_phonon_meV": 36}, "masses_of_one_band_and_valley_in_HSE06": {"electron": {"density_of_states": 0.061, "harmonic_mean": 0.061}, "hole": {"density_of_states": 0.58, "harmonic_mean": 0.13}}}, "notes_on_the_results": {"notes_with_values_in_HSE06_unless_they_name_another_method": ["In DD-r²SCAN and HISS the carrier changes its orbital on the defect between the minima. The curves keep to one orbital, so barriers beyond that change are less sure.", "In this host bonds that should be equal can come out slightly unequal. "]}, "run_times": ["HSE06 relaxation and search for lower electronic states in our DFT code, 3 runs (215 atoms): 102 to 115 s each on one H100.", "HSE06 in our DFT code: both charges' relaxations, the points of both curves, and the searches for lower electronic states (215 atoms): 726 s on one H100.", "HSE06 relaxation of the perfect supercell, and band edges in the primitive cell, in our DFT code (216 atoms): 16 s on one H100.", "HSE06 electron–phonon couplings with the band edges in our DFT code (215 atoms): 679 s on one H100.", "DD-r²SCAN in our DFT code: both charges' relaxations, the points of both curves, and the searches for lower electronic states (215 atoms): 946 s on one H100.", "DD-r²SCAN relaxation of the perfect supercell, and band edges in the primitive cell, in our DFT code (216 atoms): 33 s on one H100.", "HISS in our DFT code: both charges' relaxations, the points of both curves, and the searches for lower electronic states (215 atoms): 854 s on one H100.", "HISS relaxation of the perfect supercell, and band edges in the primitive cell, in our DFT code (216 atoms): 32 s on one H100.", "r²SCAN in our DFT code: both charges' relaxations, the points of both curves, and the searches for lower electronic states (215 atoms): 4,897 s on 32 vCPUs (Intel Xeon 6975P-C).", "r²SCAN relaxation of the perfect supercell, and band edges in the primitive cell, in our DFT code (216 atoms): 182 s on 32 vCPUs (Intel Xeon)."]}